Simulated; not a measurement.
{"formula": "NiPtSb", "space_group": "P2_1/m", "property": "relaxed structure and formation energy", "method": {"name": "r²SCAN", "program": "our DFT code", "known_error": "On compounds other than oxides and halides in our tests, it missed measured formation enthalpies by 0.06 eV per atom and volumes by 1.6% on average. Its competing phases and elements may have used any of our builds. Put on one zero, their energies agreed within 0.13 meV per atom in nine of ten, but about one magnetic run in fifty ended in another state."}, "notes": ["A learned potential took the relaxation's first steps, and DFT finished it. No distortion of lower symmetry was looked for, except any that an order of spins or orbitals brings, so the crystal may be unstable against one.", "The values with spin–orbit coupling rest on a further run, with no atom moved. All the others leave it out. In our tests on six compounds, our DFT code and VASP differed by 0.01 eV per atom on average in the coupling's effect on the formation energy.", "The hull is built from a list of measured and predicted phases of these elements, in the same method. Most of those were relaxed by a learned potential and then loosely by DFT, which in a few left the potential's cell as it was.", "In our tests the cohesive energies of 22 transition metals missed by 0.4 eV per atom on average, and a compound carries its elements' errors in proportion.", "The states at the Fermi level are averaged over about 0.1 eV.", "The formation energy is relative to ferromagnetic fcc Ni, fcc Pt and rhombohedral Sb."], "structure": {"cell": {"a": 4.138, "b": 3.829, "c": 6.157, "beta": 102.24}, "sites": [["Ni", "2e", 0.2452, 0.25, 0.4926], ["Pt", "2e", 0.815, 0.25, 0.8407], ["Sb", "2e", 0.678, 0.25, 0.2376]], "relaxed_in": "r²SCAN", "before_relaxation": {"source": "a calculated one from the Alexandria database", "space_group": "P2_1/m", "cell": {"a": 4.16, "b": 3.886, "c": 6.179, "beta": 101.91}, "sites": [["Ni", "2e", 0.2454, 0.25, 0.4941], ["Pt", "2e", 0.8199, 0.25, 0.8369], ["Sb", "2e", 0.6766, 0.25, 0.2351]]}}, "values": {"formation_energy_eV_per_atom": -0.234, "energy_above_hull_meV_per_atom": 83, "cohesive_energy_eV_per_atom": 4.53, "band_gap_eV": 0.0, "states_at_fermi_level_per_eV_per_atom": 0.33, "unenhanced_sommerfeld_coefficient_mJ_per_K2_per_mol_of_atoms": 0.79, "density_g_per_cm3": 13.08, "volume_Å3_per_atom": 15.89, "magnetic_order": "none", "formation_energy_with_spin_orbit_eV_per_atom": -0.204, "band_gap_with_spin_orbit_eV": 0.0, "states_at_fermi_level_with_spin_orbit_per_eV_per_atom": 0.34, "dimensions_of_bonding": 3, "is_polar": false, "nearest_neighbours_Å": {"Ni–Sb": 2.51, "Pt–Sb": 2.62}, "neighbours": {"Ni": "4 Sb (2 at 2.51, 1 at 2.53 and 1 at 2.62 Å), 4 Pt (2 at 2.78, 1 at 2.83 and 1 at 3.06 Å) and 4 Ni (2 at 2.81 and 2 at 2.84 Å) [cuboctahedron]", "Pt": "5 Sb (1 at 2.62, 2 at 2.76 and 2 at 2.95 Å), 4 Ni (2 at 2.78, 1 at 2.83 and 1 at 3.06 Å) and 2 Pt at 2.93 Å", "Sb": "4 Ni (2 at 2.51, 1 at 2.53 and 1 at 2.62 Å) and 5 Pt (1 at 2.62, 2 at 2.76 and 2 at 2.95 Å)"}, "shortest_distances_of_other_pairs_Å": {"Sb–Sb": 3.55}, "lowest_mixture_of_other_formulas": [{"formula": "PtSb2", "space_group": "Pa-3", "share_of_atoms": 0.5, "formation_energy_eV_per_atom": -0.53, "structure_is_from": "the Materials Project"}, {"formula": "Ni3Pt", "space_group": "Pm-3m", "share_of_atoms": 0.333, "formation_energy_eV_per_atom": -0.09, "structure_is_from": "the Materials Project"}, {"formula": "NiPt", "space_group": "P4/mmm", "share_of_atoms": 0.167, "formation_energy_eV_per_atom": -0.132, "structure_is_from": "the Materials Project"}], "energy_above_that_mixture_meV_per_atom": 83}, "notes_on_the_results": {"notes": ["Another structure of this formula, one built by analogy with a form of MnPtSb, in space group F-43m, lies 84 meV per atom above the crystal.", "No lower state came from starting with parallel spins."]}, "run_times": {"relaxation_and_ground_state": ["The learned potential PET-OMat, first guess at the structure, which DFT may not use (6 atoms): 7 s on 4 vCPUs (Intel Xeon).", "Our DFT code, r²SCAN single point, 5 runs (6 atoms): from 6 s (350 k-points, light settings) to 30 s (910 k-points) on 4 vCPUs (AMD EPYC), summing to 72 s.", "Our DFT code, r²SCAN relaxation, 2 runs (6 atoms): 11 s (378 k-points, 8 steps) and 17 s (910 k-points, 5 steps) on 16 vCPUs (AMD EPYC).", "Our DFT code, r²SCAN single point with band energies (6 atoms, 450 k-points, bands at 609 k-points): 12 s on 16 vCPUs (AMD EPYC).", "Our DFT code, r²SCAN single point with density of states (6 atoms, 200 k-points, 1,600-point k-mesh for the density of states): 9 s on 16 vCPUs (AMD EPYC).", "Our DFT code, r²SCAN+SOC single point with density of states (6 atoms, 200 k-points, 1,600-point k-mesh for the density of states): 33 s on 16 vCPUs (AMD EPYC).", "Together these used 27 vCPU-minutes."]}}